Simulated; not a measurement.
{"formula": "C5H9NO2PbS", "space_group": "P2_1", "property": "relaxed structure and formation energy", "method": {"name": "r²SCAN+rVV10", "program": "our DFT code", "known_error": "On molecular and organic crystals with hydrogen in our tests, none with a Hubbard U, it put 14 formation energies 0.1 eV per atom below their measured enthalpies, and made volumes 5% too small, on average. Its competing phases and elements may have used any of our builds. Put on one zero, their energies agreed within 0.13 meV per atom in nine of ten, but about one magnetic run in fifty ended in another state."}, "notes": ["The values with spin–orbit coupling rest on a further run, with no atom moved. All the others leave it out. In our tests on six compounds, our DFT code and VASP differed by 0.01 eV per atom on average in the coupling's effect on the formation energy.", "The hull is built from a list of measured and predicted phases of these elements, in the same method. Most of those were relaxed by a learned potential and then loosely by DFT, which in a few left the potential's cell as it was.", "Without spin–orbit coupling, which lowers free atoms of Tl, Pb, Bi and Po, the cohesive energy is too high.", "The formation energy leaves out zero-point energy, which matters with so much hydrogen, and in our tests those of compounds rich in N–H bonds lay 0.06 to 0.19 eV per atom below their measured enthalpies.", "An organic compound can lie far above the hull and still keep, since its bonds change only over high barriers.", "The groups are judged by their atoms' distances, and leave out bonds to metals.", "A label such as H1 counts that element's sites, in the structure's order.", "The formation energy is relative to N₂ molecules, H₂ molecules, fcc Pb, graphite, O₂ molecules and orthorhombic S₈.", "Our list of phases has no other structure of this formula, so none was compared.", "The gap in r²SCAN+rVV10 is typically 20 to 30% too narrow, by our tests.", "With spin–orbit coupling a gap in r²SCAN+rVV10 is usually too narrow, so it needn't be nearer the real one than the gap without."], "structure": {"cell": {"a": 6.211, "b": 6.139, "c": 10.131, "beta": 108.01}, "sites": [["N", "2a", 0.046, 0.0026, 0.3268], ["H", "2a", 0.0476, 0.6464, 0.8743], ["H", "2a", 0.0471, 0.8471, 0.2899], ["H", "2a", 0.1099, 0.5268, 0.6606], ["H", "2a", 0.2004, 0.9136, 0.0378], ["H", "2a", 0.2258, 0.3012, 0.0078], ["H", "2a", 0.29, 0.7871, 0.2032], ["H", "2a", 0.3455, 0.4803, 0.1486], ["H", "2a", 0.4929, 0.8949, 0.1314], ["H", "2a", 0.4802, 0.7919, 0.9027], ["Pb", "2a", 0.2942, 0.1108, 0.5583], ["C", "2a", 0.0375, 0.3929, 0.2815], ["C", "2a", 0.078, 0.1666, 0.2287], ["C", "2a", 0.3128, 0.1418, 0.2067], ["C", "2a", 0.3245, 0.9198, 0.1414], ["C", "2a", 0.3531, 0.3163, 0.11], ["O", "2a", 0.0199, 0.0462, 0.8015], ["O", "2a", 0.0624, 0.4081, 0.4116], ["S", "2a", 0.4578, 0.6497, 0.6245]], "relaxed_in": "r²SCAN+rVV10", "before_relaxation": {"source": "a measured one from the Crystallography Open Database", "space_group": "P2_1", "cell": {"a": 6.251, "b": 6.179, "c": 10.259, "beta": 107.72}, "sites": [["N", "2a", 0.0438, 0, 0.3284], ["H", "2a", 0.0399, 0.6452, 0.8596], ["H", "2a", 0.082, 0.8647, 0.3051], ["H", "2a", 0.1032, 0.4975, 0.6715], ["H", "2a", 0.1936, 0.9112, 0.0564], ["H", "2a", 0.2416, 0.3062, 0.0257], ["H", "2a", 0.3105, 0.8065, 0.2036], ["H", "2a", 0.3456, 0.4582, 0.1559], ["H", "2a", 0.4616, 0.9094, 0.1184], ["H", "2a", 0.4954, 0.7965, 0.894], ["Pb", "2a", 0.2932, 0.1105, 0.5518], ["C", "2a", 0.0385, 0.3924, 0.2838], ["C", "2a", 0.0774, 0.1683, 0.2305], ["C", "2a", 0.3124, 0.1418, 0.2079], ["C", "2a", 0.32, 0.9223, 0.1406], ["C", "2a", 0.355, 0.3163, 0.1158], ["O", "2a", 0.0202, 0.0445, 0.7971], ["O", "2a", 0.07, 0.4032, 0.4145], ["S", "2a", 0.462, 0.6426, 0.6251]]}}, "values": {"formation_energy_eV_per_atom": -0.398, "energy_above_hull_meV_per_atom": 123, "cohesive_energy_eV_per_atom": 4.41, "band_gap_eV": 3.43, "gap_is_direct": false, "least_direct_gap_eV": 3.76, "density_g_per_cm3": 3.2, "volume_Å3_per_atom": 9.67, "magnetic_order": "none", "formation_energy_with_spin_orbit_eV_per_atom": -0.385, "band_gap_with_spin_orbit_eV": 3.07, "least_direct_gap_with_spin_orbit_eV": 3.15, "covalent_groups_of_non_metals_per_formula_unit": {"C5H9NO2S": 1}, "dimensions_of_bonding": 2, "is_polar": true, "nearest_neighbours_Å": {"N–H": 1.03, "H–C": 1.09, "C–O": 1.24, "C–C": 1.52, "C–S": 1.86, "N–Pb": 2.47}, "neighbours": {"N": "2 H at 1.03 Å (107° apart), 1 C at 1.47 Å and 1 Pb at 2.47 Å (C–N–Pb 106°)", "H1, H4, H5, H6, H7, H8 and H9": "1 C at 1.09 to 1.10 Å", "H2": "1 N at 1.03 Å, facing 1 O at 2.05 Å (N–H···O 168°)", "H3": "1 N at 1.03 Å, facing 1 S at 2.42 Å (N–H···S 170°)", "Pb": "1 N at 2.47 Å, 2 O at 2.51 and 2.64 Å and 2 S at 2.76 and 3.01 Å [1 more S at 3.47 Å]", "C1": "2 O at 1.24 and 1.28 Å (124° apart) and 1 C at 1.54 Å", "C2": "1 H at 1.10 Å, 1 N at 1.47 Å and 2 C at 1.54 and 1.55 Å", "C3": "3 C (1 at 1.52, 1 at 1.53 and 1 at 1.55 Å) and 1 S at 1.86 Å", "C4 and C5": "3 H at 1.09 Å and 1 C at 1.52 to 1.53 Å", "O1": "1 C at 1.24 Å", "O2": "1 C at 1.28 Å and 2 Pb at 2.51 and 2.64 Å", "S": "1 C at 1.86 Å and 2 Pb at 2.76 and 3.01 Å"}, "shortest_distances_of_other_pairs_Å": {"Pb–C": 3.21}, "lowest_mixture_of_other_formulas": [{"formula": "NH3·H2O", "space_group": "Pbca", "share_of_atoms": 0.368, "formation_energy_eV_per_atom": -0.675}, {"formula": "C", "share_of_atoms": 0.237}, {"formula": "H2O", "space_group": "R-3", "share_of_atoms": 0.158, "formation_energy_eV_per_atom": -1.067, "structure_is_from": "the Materials Project"}, {"formula": "CH4", "space_group": "I-43m", "share_of_atoms": 0.132, "formation_energy_eV_per_atom": -0.258, "structure_is_from": "the Materials Project"}, {"formula": "PbS", "space_group": "Fm-3m", "share_of_atoms": 0.105, "formation_energy_eV_per_atom": -0.671, "structure_is_from": "the Materials Project"}], "energy_above_that_mixture_meV_per_atom": 123}, "measured": ["Measured at 123 K: a = 6.251 Å, b = 6.179 Å, c = 10.259 Å and β = 107.72° (Schell et al., Acta Crystallographica E, 2012; COD 2234203). The relaxed volume is 2.7% smaller. In the measured cell, the relaxed fractional coordinates put every atom but H within 0.07 Å of its measured place, and every H within 0.26 Å. A measured place of H is often rough, above all where it was found with X-rays, which hardly see H and put it too near the atom that it is bonded to.", "Measured: volume 9.93 Å³/atom (123 K, diffraction)."], "notes_on_the_results": {"notes": ["DFT reaches this structure both by itself and after a learned potential has taken the relaxation's first steps. No distortion of lower symmetry was looked for, except any that an order of spins or orbitals brings, so the crystal may be unstable against one.", "Through its 1 N, 2 O and 2 S, Pb shares corners with 4 Pb (Pb–S/O–Pb 99 to 129°). That count leaves out C.", "The strongest bonds, judged by their lengths, form layers, and the shortest contact between those is H–H at 2.32 Å. Between atoms other than H it is C–O at 3.47 Å.", "The relaxed crystal is itself among the listed phases, and the Materials Project or the COD lists a sample in its space group.", "No moments survive from a start with parallel spins.", "The band gap is indirect, from a point near k = (0.19, 0.44, 0.17) to the zone-boundary point k = (0.5, 0, 0). The least direct gap lies at a point near k = (0.43, 0.36, −0.42). Here k is in the reciprocal axes of the conventional cell."]}, "run_times": {"relaxation_and_ground_state": ["The learned potential PET-MAD, first guess at the structure, which DFT may not use (38 atoms): 30 s on 4 vCPUs (AMD EPYC).", "Our DFT code, r²SCAN+rVV10 single point, 3 runs (38 atoms, 24 k-points): from 9 s to 11 s (spin-polarised) on 16 vCPUs (AMD EPYC), summing to 30 s.", "Our DFT code, r²SCAN+rVV10 relaxation, 4 runs (38 atoms): from 17 s (24 k-points, 8 steps) to 30 s (24 k-points, 14 steps) on 16 vCPUs (AMD EPYC), summing to 86 s.", "Our DFT code, r²SCAN+rVV10 single point with band energies, 6 runs (38 atoms, 24 k-points): from 11 s (bands at 20 k-points) to 21 s (bands at 78 k-points) on 16 vCPUs (AMD EPYC), summing to 92 s.", "Our DFT code, r²SCAN+rVV10+SOC single point with band energies, 2 runs (38 atoms, 24 k-points): 28 s (bands at 15 k-points) and 35 s (with a search for the band edges over many further k-points) on 16 vCPUs (AMD EPYC).", "Together these used 74 vCPU-minutes."]}}